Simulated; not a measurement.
{"defect": "interstitial Li", "place": "0.6 Å into the amorphous Al₂O₃ from interface 2, amorphous InGa₃Zn₂O₈ over amorphous Al₂O₃", "stack": "amorphous Al₂O₃ on amorphous InGa₃Zn₂O₈", "series": ["an interstitial at one place by the interface (at atom O214) in a stack of amorphous Al₂O₃ on amorphous InGa₃Zn₂O₈, by its element"], "model": "The clean cell has 270 atoms and is 11.0 × 11.0 Å in the plane. It repeats 14 Å of amorphous InGa₃Zn₂O₈ and 11 Å of amorphous Al₂O₃, with no vacuum. The periodic stack has 14 Å of amorphous InGa₃Zn₂O₈ and 11 Å of amorphous Al₂O₃, with two abrupt interfaces and no hydrogen. Both glasses were melted and quenched together, with walls to keep their cations from mixing, on the learned potential NEP89, and then annealed on the learned potential PET-MAD, while a restraint kept the layers from polarising along the normal. This one was chosen from 8 that r²SCAN relaxed, by their energies, gaps, built-in fields and odd coordinations. It was quenched as InGaZnO₄, and Ga then replaced half of the In, evenly in depth and on the sites with fewer neighbours. r²SCAN aged it by keeping whichever of 1022 local disturbances lowered it, and relaxed its atoms and its period at a fixed area. The glass rearranged on that replacement, with atoms moving by up to 2.2 Å, so a site may have other neighbours than in the InGaZnO₄ stack. It is one model of many possible local structures.", "method": "Plane-wave PAW DFT in our DFT code, with waves that fade out about a cutoff of 510 eV and end at 561, the one k-point (¼, ¼, ¼) and 0.01 eV of Gaussian smearing. The meta-GGA r²SCAN and the screened hybrid HSE06 each relaxed all the atoms, at a fixed lattice. The learned potential PET-MAD, which knows no charge, relaxed 74 starts near this site and proposed 28 forms. Rough neutral single points, and then the relaxed states' orbitals, suggested which charges could be stable with the Fermi level between about 0.0 and 4.5 eV on HSE06's scale below. No charge past ±4 was tried, nor past ±2 in a cell that differs from the clean one only by an O atom or an added H. r²SCAN relaxed the likeliest forms, and some that were built by rule, with the charge +1 or 0. In each charge that it held, it also relaxed any new form among the lowest two that another learned potential found from those forms and 32 or more distortions. That search had two rounds, whose starts and forms are counted together, repeats included. The second had more and other distortions, and handed up to twice as many forms to r²SCAN. HSE06 relaxed the lowest of them and further starts, with the charge +1 or 0. Each charge's lowest state was then solved again, in every functional, with a free spin and a search for lower electronic states. A charge counts only if it stays at the defect. Its periodic images are removed by this study's own solution of Komsa and Pasquarello's model, with a Gaussian charge and a fitted dipole between layers of calculated permittivity, lined up at the far atoms. As a check, HSE06 relaxed each state again in a cell of twice the area, without that search. A layer's band edges are calculated apart, in the same functional on a k-mesh, and lined up by the potential at its inner atoms. They are the bulk material's, and lack a thin layer's confinement, though a monolayer's are those of the lone sheet. A crystal's have r²SCAN's shift from spin–orbit coupling, which nothing else has, and a glass's lie in the tails of its bands. No energy has vibrations or temperature.", "known_errors": "Against 10 measured levels of dangling bonds at Si and SiC under SiO₂, HSE06 was 0.58 eV off on average (28% of the gap). That failed our check, as it did no better between like cases than predicting no change. On Si its +1/0 levels were on average 0.31 eV too low (28%), and its 0/−1 levels 0.13 eV too high (12%). On SiC those of a C adatom over a second-layer C, which may not be the measured centre, were 2.01 eV too high (62%). Against 46 measured levels of main-group defects in bulk crystals, placed in the middle of such stacks' channels, HSE06 gave a value for 43, and was 0.13 eV off on average (7% of the gap). That missed our marks, but beat predicting no change between like cases. Against 24 measured levels of transition metals placed likewise, HSE06 was 0.18 eV off on average (13% of the gap). That passed our check. Against 9 measured levels in insulators, which are less surely assigned, HSE06 gave a value for 7, and was 0.54 eV off on average (8% of the insulator's calculated gap), mostly too low. That missed our marks, but beat predicting no change between like cases. Against 36 measured valence offsets at insulators, HSE06 was 0.73 eV off on average (36% of their size), mostly too low. That missed our marks, but beat predicting no change between like cases. HSE06's isotropic hyperfine couplings were a median of 22% from 9 measured ones. That missed our marks, but beat predicting no change between like cases. A 4×4 k-mesh moved r²SCAN's formation energies of seven defects by up to 0.03 eV (about 1%) in a stack on Si that is 12 Å wide, and a Si vacancy's by 0.18 eV (about 5%) in one of 11 Å. The search for forms had one round unless the method says two, and it can miss a lower one, above all in a glass. After one round, a harder search put some charge over 0.1 eV lower in r²SCAN in 18 of 70 random defects, by 0.55 eV on average (19% of those formation energies) and up to 1.3. After two, a third round did so in 8 of 50 others, by 0.47 eV on average (23% of those formation energies) and up to 1.0. A state with fewer than two unpaired electrons had our DFT code's light search for lower electronic states, and its standard one lowered none of 180 such states. In 139 defects, VASP's r²SCAN levels on the same structures differed by 0.02 eV on average (0.8% of the first layer's HSE06 gap).", "notes": ["None of the other charges that were tried gave HSE06 a deep level in that range. This cell can't show a shallow level.", "The defect may have further levels in its own layer's wider gap, since a charge whose orbital lies in the bands of amorphous InGa₃Zn₂O₈ can't be kept on it here.", "In HSE06 the valence band of amorphous Al₂O₃ reaches into the gap of amorphous InGa₃Zn₂O₈, to 0.36 eV, so a level or a Fermi level under that lies in that band."], "conventions": "Edges, levels and orbitals count from each functional's own valence edge of amorphous InGa₃Zn₂O₈, where that layer comes nearest to the defect. A formation energy has the Fermi level there, and exchanges atoms with bcc Li. A solid element has its r²SCAN structure, a dense k-mesh, and no spin unless it's Cr, Mn, Fe, Co or Ni. A hybrid's energy for a metal is a doubtful zero, as the program often warned there of an unstable state, and its search lowered Co and Ni by 0.1 to 0.3 eV an atom. Atoms keep their numbers in the clean stack. The near atoms' places count from the defect's centre, with z across the layers. Each is at its periodic image nearest that, so a bond may cross the cell's edge. An IAO charge is an atom's charge in our DFT code's intrinsic atomic orbitals.", "band_edges_eV": {"HSE06": {"amorphous InGa₃Zn₂O₈": {"valence": 0.0, "conduction": 2.86}, "amorphous Al₂O₃": {"valence": 0.36, "conduction": 5.8}}, "HISS": {"amorphous InGa₃Zn₂O₈": {"valence": 0.0, "conduction": 3.81}, "amorphous Al₂O₃": {"valence": 0.33, "conduction": 6.83}}, "TASK": {"amorphous InGa₃Zn₂O₈": {"valence": 0.0, "conduction": 2.71}, "amorphous Al₂O₃": {"valence": 0.26, "conduction": 6.38}}, "r²SCAN": {"amorphous InGa₃Zn₂O₈": {"valence": 0.0, "conduction": 1.71}, "amorphous Al₂O₃": {"valence": 0.33, "conduction": 4.7}}}, "lowest held charges as the Fermi level rises through the gap of amorphous InGa₃Zn₂O₈": {"HSE06": ["+1"], "HISS": ["+1"], "TASK": ["+1"], "r²SCAN": ["+1"]}, "charge_states": [{"charge": "+1", "formation_energy_eV": {"HSE06": -4.11, "HISS": -4.75, "r²SCAN": -3.33}, "in_HSE06": {"net_spin_moment_mu_B": 0, "atoms": [{"atom": "Li271", "bonds_angstrom": {"O93": 1.842, "O97": 1.971, "O194": 2.046, "O214": 2.084, "O222": 2.17, "Al177": 2.267}, "iao_charge": 0.83}, {"atom": "Al162", "bonds_angstrom": {"O222": 1.756, "O207": 1.809, "O123": 1.821, "O212": 1.839}, "bond_angles_degrees": [84.1, 88.2, 110.1, 113.6, 120.8, 140.1], "iao_charge": 1.35, "iao_charge_in_the_clean_stack": 1.33}, {"atom": "O269", "bonds_angstrom": {"Al170": 1.725, "Al144": 1.754, "Al165": 2.089}, "bond_angles_degrees": [93.6, 128.1, 137.4], "iao_charge": -0.9, "iao_charge_in_the_clean_stack": -0.91}], "new_bonds_angstrom": {"In26–O87": 2.49, "O93–Li271": 1.84, "O97–Li271": 1.97, "Al165–O269": 2.09, "Al177–Li271": 2.27, "O194–Li271": 2.05, "O214–Li271": 2.08, "O222–Li271": 2.17}, "broken_bonds_angstrom": {"Al162–O269": 2.61}, "largest_move_of_a_host_atom_angstrom": {"within 5 Å": 0.49, "beyond": 0.17}, "included_correction_for_periodic_images_eV": 0.07, "near_atoms_angstrom": {"Li271": [0.0, 0.0, 0.0], "O93": [-0.22, -0.5, 1.76], "O97": [0.03, -1.85, -0.69], "O194": [-1.47, 1.21, -0.74], "O214": [1.05, 1.79, 0.18], "O222": [0.69, 0.32, -2.03], "Al177": [0.13, 1.8, -1.37], "Ga9": [-0.98, -2.15, 0.91], "Al170": [1.81, -2.0, -0.62], "In26": [1.88, 0.26, 2.02], "O69": [2.7, -0.79, 0.28], "O89": [-2.54, -1.26, 0.08], "Al160": [-2.52, -0.13, -1.36], "Al165": [-0.12, -1.74, -2.62], "Al181": [-2.58, 2.31, 0.23], "O244": [-1.87, -1.02, -2.75], "O76": [0.64, 1.86, 2.89], "O269": [1.9, -2.2, -2.33], "Al162": [1.8, 0.19, -3.39], "O212": [0.66, -1.06, -4.12], "O123": [3.54, 0.38, -2.92], "O207": [2.02, 1.8, -4.17], "Al144": [3.04, -2.83, -3.5]}}, "change of HSE06's formation energy in a cell of twice the area, eV": -0.09, "higher_forms_without_the_electronic_search": {"r²SCAN": [{"eV_higher": 0.06, "net_spin_moment_mu_B": 0, "new_bonds_angstrom": {"Zn49–O88": 2.19, "O82–Al176": 2.16, "O89–Li271": 2.07, "O93–Li271": 1.77, "O135–Li271": 1.96, "O194–Li271": 1.89}, "broken_bonds_angstrom": {"Ga32–O135": 3.01, "O82–Al149": 2.54}}]}}], "charges_tried_and_not_held": {"HSE06": {"0": "an electron lay in the stack's own empty states, wholly or in part"}, "r²SCAN": {"0": "an electron lay in the stack's own empty states, wholly or in part"}}, "agreement_of_the_functionals": {"formation_energies_of_one_sign": "1 of 1"}, "run_times": ["r²SCAN relaxation in our DFT code, 10 runs (270 to 271 atoms): 85 to 720 s each on 16 vCPUs (AMD EPYC, Intel Xeon).", "search of the defect's forms with the learned potential PET-MAD, 2 runs (271 atoms): 460 to 500 s each on 16 vCPUs (AMD EPYC).", "r²SCAN single point with a search for lower states in our DFT code, 2 runs (270 to 271 atoms): 137 to 139 s each on 16 vCPUs (AMD EPYC).", "r²SCAN rough single points on the proposed forms in our DFT code, 5 runs (271 atoms): 94 to 167 s each on 16 vCPUs (AMD EPYC, Intel Xeon).", "relaxations with a learned potential, and not DFT, 2 runs (271 atoms): 9 to 21 s each on one shared H100.", "HSE06 relaxation in our DFT code, 2 runs (270 to 540 atoms): 25 to 29 s each on one H200.", "HSE06 single point with a search for lower states in our DFT code, 2 runs (270 to 271 atoms): 588 to 1,263 s each on 32 vCPUs (AMD EPYC, Intel Xeon).", "HSE06 relaxation in our DFT code, 2 runs (271 atoms): 302 to 377 s each on 16 vCPUs (AMD EPYC).", "HSE06 relaxation in our DFT code (271 atoms): 894 s on 32 vCPUs (Intel Xeon).", "HISS single point with a search for lower states in our DFT code (271 atoms): 55 s on one H100.", "HISS single point with a search for lower states in our DFT code (270 atoms): 559 s on 32 vCPUs (AMD EPYC).", "TASK single point with a search for lower states in our DFT code (271 atoms): 14 s on one H100.", "TASK single point with a search for lower states in our DFT code (270 atoms): 145 s on 16 vCPUs (AMD EPYC).", "r²SCAN relaxation in our DFT code (270 atoms): 13 s on one H100.", "HSE06 relaxation in our DFT code (541 atoms): 48 s on one H100."]}